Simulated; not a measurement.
{"formula": "CePdAl3", "space_group": "I4mm", "property": "a calculation that gave no result", "of": {"calculation": "the spins' linear response", "settings": {"transition": "Néel", "functional": "r2SCAN"}}, "method": {"name": "the spins' linear response, for the crystal as relaxed in r²SCAN", "program": "dft"}, "notes": ["The remaining notes are on the crystal's structure and ground state.", "r²SCAN leaves the 4f electron of trivalent Ce at the Fermi level, which can make an insulator a metal. A partly filled 4f shell has several states in r²SCAN, and a calculation can end in one that is up to 0.1 eV per atom above the lowest.", "r²SCAN can give a metal moments that are too large, or that the real one lacks, and can choose the wrong order."], "caution": "The crystal's structure or ground state is in some doubt; see the notes after the results.", "structure": {"cell": {"a": 4.311, "c": 10.708}, "sites": [["Ce", "2a", 0, 0, 0], ["Pd", "2a", 0, 0, 0.3574], ["Al", "2a", 0, 0, 0.5865], ["Al", "4b", 0, 0.5, 0.2415]], "relaxed_in": "r²SCAN", "starting_structure": "a calculated one from the Open Quantum Materials Database"}, "ground_state": {"method": "r²SCAN", "program": "dft", "energy_above_hull_meV_per_atom": 0, "magnetic_order": "antiferromagnetic", "kind_of_order_is_decided_in_this_method": false}, "notes_on_the_results": {"notes": ["The calculation in r²SCAN gave no ordering temperature. The order doesn't hold on the finer mesh, since some of its spins turn over, so there are no values.", "The remaining notes are on the crystal's structure and ground state.", "The magnetic order is undecided, since the lowest states are too close to rank with confidence."]}, "run_times": {"this_calculation": ["r²SCAN single point (10 atoms, 100 k-points, spin-polarised, light settings): 44 s on 4 vCPUs (AMD EPYC).", "r²SCAN single point with exchange couplings (10 atoms, 525 k-points, spin-polarised): 23 min on 16 vCPUs (AMD EPYC).", "Together these used 6.1 vCPU-hours."]}}